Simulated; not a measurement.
{"formula": "ScZr2Ru4Al", "space_group": "R-3m", "property": "optical response and colour of a metal", "method": {"name": "r²SCAN", "program": "dft", "known_error": "In our tests on 21 metals, its reflectance near 633 nm missed the measured one by 4 percentage points in the median, but by 19 to 28 in copper, TiN and AuAl₂, and in an earlier test by 38 in VN."}, "notes": ["The spectrum is that of independent particles, without local fields or spin–orbit coupling. The free electrons' damping isn't calculated, but taken as 0.1 eV. The transitions between bands are smeared by 0.1 eV, and their lifetimes, which would smooth peaks and dips, are left out.", "A reflectance is a flat surface's at normal incidence, and the colour is that of its mirror reflection in daylight. They and ε are means over polarisations. The film is free-standing and has that mean ε, and the sunlight is AM1.5G. The sphere is far smaller than the wavelength, and a value for a range is a mean over photon energy. The dip is the lowest clear local minimum from 390 to 750 nm, and its place is only rough.", "The lowest plasmon is taken as the first energy at which ε₁ rises through zero with an ε₂ under 2, or under 5 if that zero is sharp. The strongest peak of energy loss can lie far higher. Over 8 eV ε₁ often grazes zero, so the plasmon can be many eV wide, and another zero could have counted. Its energy hasn't been tested against measurement."], "structure": {"cell": {"a": 4.501, "c": 21.92}, "sites": [["Sc", "3a", 0, 0, 0], ["Zr", "6c", 0, 0, 0.2463], ["Ru", "6c", 0, 0, 0.1257], ["Ru", "6c", 0, 0, 0.3773], ["Al", "3b", 0, 0, 0.5]], "relaxed_in": "r²SCAN", "starting_structure": "a calculated one from the Alexandria database"}, "values": {"unscreened_plasma_energy_of_free_electrons_eV": 4.18, "least_unscreened_plasma_energy_over_polarisations_eV": 4.1, "polarisation_of_plasmon_and_onset": "none, as they are those of the mean ε", "lowest_plasmon_eV": 13.72, "interband_onset_eV": null, "reflectance_percent": {"450 nm": 47, "550 nm": 48, "633 nm": 43, "650 nm": 43}, "permittivity_at_633_nm": {"ε1": 11, "ε2": 15}, "dip_in_reflectance": {"wavelength_nm": 680, "reflectance_percent": 42}, "interband_ε2": {"0.5 eV": 78, "0.75 eV": 51, "1 eV": 31, "1.25 eV": 21, "1.5 eV": 14, "2 eV": 15, "3 eV": 19, "5 eV": 14}, "colour_CIELAB": {"L*": 74, "a*": -3, "b*": 0, "C*": 3}, "sunlight_absorbed_by_an_opaque_piece_percent": 46, "daylight_through_a_10_nm_film_percent": 24, "width_of_hyperbolic_range_eV": 0.0, "absorption_of_a_small_sphere_in_water_um2_per_um3": {"400 to 700 nm": 9.7, "700 to 1350 nm": 7.0}, "mean_interband_ε2_from_800_to_2500_nm": 36}, "ground_state": {"method": "r²SCAN", "program": "dft", "energy_above_hull_meV_per_atom": 9, "magnetic_order": "none"}, "notes_on_the_results": {"notes": ["The free electrons' plasma energy is 4.18 eV (4.1 across c and 4.3 along c). The mean ε₁ first rises through zero at 1.49 eV, but with an ε₂ of 14 that is too damped to count as a plasmon. The lowest zero that is sharp, or has little loss, is the plasmon at 13.72 eV.", "Up to 8 eV, the mean ε₂ of the transitions between bands has local peaks of 79 at 0.5 eV and 23 at 4.0 eV. It is already over 1 at 0.3 eV, the lowest energy that is looked at, so no onset is given. A clear window, in which it stays under 1 just above the plasmon, is looked for only where the plasmon lies under 5 eV.", "Between 0.5 and 5 eV, a small sphere of it in water absorbs with its most prominent peak at 1.51 eV, where its cross-section for each volume is 10 μm² per μm³ and ε is 2.1 + 13i for the polarisation that absorbs most. By 5 eV that cross-section has risen further, to 35. The sphere's plasmon needs ε₁ near −3.5 and a small ε₂.", "From 1.46 eV to 1.57 eV, ε₁ is negative for one polarisation and positive for another. But to count as hyperbolic it has to be larger in size than ε₂ in both, and no such range is 0.05 eV wide. Within that stretch it comes nearest at 1.51 eV, where ε is 2.1 + 13i across c and −2.2 + 16i along c."]}, "run_times": {"this_property": ["r²SCAN single point with independent-particle optics (8 atoms, 500 k-points, 126 bands, k·p interpolation between the k-points): 63 s on 4 vCPUs (AMD EPYC)."]}}